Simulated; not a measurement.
{"formula": "Mg4Pt2InSi", "space_group": "P-6m2", "property": "optical response and colour of a metal", "method": {"name": "r²SCAN", "program": "dft", "known_error": "In our tests on 21 metals, its reflectance near 633 nm missed the measured one by 4 percentage points in the median, but by 19 to 28 in copper, TiN and AuAl₂, and in an earlier test by 38 in VN."}, "notes": ["The spectrum is that of independent particles, without local fields or spin–orbit coupling. The free electrons' damping isn't calculated, but taken as 0.1 eV. The transitions between bands are smeared by 0.1 eV, and their lifetimes, which would smooth peaks and dips, are left out.", "A reflectance is a flat surface's at normal incidence, and the colour is that of its mirror reflection in daylight. They and ε are means over polarisations. The film is free-standing and has that mean ε, and the sunlight is AM1.5G. The sphere is far smaller than the wavelength, and a value for a range is a mean over photon energy.", "The lowest plasmon is taken as the first energy at which ε₁ rises through zero with an ε₂ under 2, or under 5 if that zero is sharp. The strongest peak of energy loss can lie far higher. Over 8 eV ε₁ often grazes zero, so the plasmon can be many eV wide, and another zero could have counted. Its energy hasn't been tested against measurement."], "structure": {"cell": {"a": 4.455, "c": 8.518}, "sites": [["Mg", "2g", 0, 0, 0.3321], ["Mg", "2h", "1/3", "2/3", 0.1704], ["Pt", "1a", 0, 0, 0], ["Pt", "1d", "1/3", "2/3", 0.5], ["In", "1e", "2/3", "1/3", 0], ["Si", "1f", "2/3", "1/3", 0.5]], "relaxed_in": "r²SCAN", "starting_structure": "a calculated one from the Open Quantum Materials Database"}, "values": {"unscreened_plasma_energy_of_free_electrons_eV": 4.82, "least_unscreened_plasma_energy_over_polarisations_eV": 1.31, "polarisation_of_plasmon_and_onset": "across c", "lowest_plasmon_eV": 14.4, "interband_onset_eV": null, "reflectance_percent": {"450 nm": 46, "550 nm": 51, "633 nm": 59, "650 nm": 59}, "permittivity_at_633_nm": {"ε1": -3.3, "ε2": 20}, "interband_ε2": {"0.5 eV": 9.9, "0.75 eV": 32, "1 eV": 17, "1.25 eV": 13, "1.5 eV": 16, "2 eV": 18, "3 eV": 10, "5 eV": 6.9}, "plasmonic_quality_−ε1/ε2_at_633_nm": 0.16, "colour_CIELAB": {"L*": 77, "a*": 5, "b*": 7, "C*": 8}, "sunlight_absorbed_by_an_opaque_piece_percent": 45, "daylight_through_a_10_nm_film_percent": 32, "width_of_hyperbolic_range_eV": 0.24, "absorption_of_a_small_sphere_in_water_um2_per_um3": {"400 to 700 nm": 17, "700 to 1350 nm": 4.9}, "mean_interband_ε2_from_800_to_2500_nm": 18}, "ground_state": {"method": "r²SCAN", "program": "dft", "energy_above_hull_meV_per_atom": 49, "magnetic_order": "none"}, "notes_on_the_results": {"notes": ["The free electrons' plasma energy is 4.82 eV (5.8 across c and 1.3 along c). The plasmon is given for light polarised across c, where the crystal conducts best. That polarisation's ε₁ first rises through zero at 3.33 eV, but with an ε₂ of 9.7 that is too damped to count as a plasmon. The lowest zero that is sharp, or has little loss, is the plasmon at 14.40 eV.", "Up to 8 eV, the mean ε₂ of the transitions between bands has local peaks of 32 at 0.8 eV, 22 at 1.8 eV and 13 at 3.7 eV. For light polarised across c, the ε₂ of the transitions between bands is already over 1 at 0.3 eV, the lowest energy that is looked at, so no onset is given. A clear window, in which it stays under 1 just above the plasmon, is looked for only where the plasmon lies under 5 eV.", "At 633 nm, by axis, ε is −8.1 + 18i across c and 6.4 + 23i along c. Depending on the polarisation, it reflects 62% across c and 52% along c, a contrast of 10 points.", "The absorption of a small sphere of it in water has no strong, clear peak between 0.5 and 5 eV, but rises to 77 μm² per μm³ by 5 eV. The sphere's plasmon needs ε₁ near −3.5 and a small ε₂.", "From 0.89 eV to 1.13 eV the crystal is hyperbolic: ε₁ is negative for one polarisation and positive for another, and in both larger in size than ε₂. The loss matters least at 1.00 eV, where ε is −29 + 25i across c and 21 + 7.1i along c. Its lower end is set by the negative ε₁, and just beyond it ε is −38 + 38i across c. Its upper end is set by the negative ε₁, and just beyond it ε is −18 + 18i across c. The next widest such range is from 0.36 to 0.59 eV."]}, "run_times": {"this_property": ["r²SCAN single point with independent-particle optics (8 atoms, 500 k-points, 102 bands, k·p interpolation between the k-points): 42 s on 4 vCPUs (AMD EPYC)."]}}